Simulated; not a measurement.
{"formula": "Rb4K2Fe2O5", "space_group": "C2/m", "property": "refractive index and optical absorption", "method": {"name": "r²SCAN+U by independent particles, moved to HSE06's gap, without excitons, local fields, phonons or spin–orbit coupling", "program": "dft", "known_error": "We have no test on magnets, and in our tests on 54 other crystals with direct gaps over 1.2 eV, it missed the refractive index measured below the gap by 3% on average."}, "notes": ["Those differ slightly, which adds to the error of any difference between the runs, and can by itself fail a check.", "In a magnet one shift for all transitions is crude, and those within an ion's own shell, which colour many such crystals, are missing.", "The onsets share the error of HSE06's gap. In our tests on 44 magnetic insulators of 3d metals, HSE06 missed the measured gap, mostly an edge of absorption, by 0.7 eV on average, and was usually too wide.", "The remaining notes are on the crystal's structure and ground state.", "In our tests on oxides, the gap in r²SCAN with a U missed measured ones by 0.5 eV on average, and was about as often too wide as too narrow.", "r²SCAN+U can choose the wrong magnetic order, or give one to a crystal that really has none."], "structure": {"cell": {"a": 6.903, "b": 11.776, "c": 6.854, "beta": 90.56}, "sites": [["Rb", "4g", 0, 0.2421, 0], ["Rb", "4i", 0.3336, 0, 0.6815], ["K", "4h", 0, 0.2213, 0.5], ["Fe", "4i", 0.1978, 0, 0.195], ["O", "2a", 0, 0, 0], ["O", "8j", 0.2048, 0.3626, 0.712]], "relaxed_in": "r²SCAN+U (U = 2.5 eV on Fe)", "starting_structure": "a calculated one from the Open Quantum Materials Database"}, "values": {"refractive_index_at_long_wavelengths": 1.78, "electronic_permittivity": 3.17, "refractive_index_at_589_nm": 1.85, "refractive_index_at_589_nm_by_polarisation": {"along b": 1.82, "at 43° from a": 1.84, "at 43° from c": 1.88}, "birefringence_at_long_wavelengths": 0.038, "birefringence_at_589_nm": 0.059, "abbe_number": 14, "onset_of_direct_absorption_at_1_per_μm_eV": 3.06, "onset_above_band_gap_eV": 0.4, "onset_of_direct_absorption_at_10_per_μm_eV": 3.83, "direct_absorption_at_589_nm_per_μm": 0, "efficiency_of_an_ideal_solar_cell_0.5_μm_thick_by_direct_absorption_percent": 4.3}, "ground_state": {"method": "r²SCAN+U", "program": "dft", "energy_above_hull_meV_per_atom": 0, "magnetic_order": "antiferromagnetic"}, "notes_on_the_results": {"notes": ["Every transition is moved up by 0.58 eV, which makes the least direct gap 2.82 eV, as in HSE06. The band gap in HSE06 is 2.66 eV, and without phonons nothing is absorbed between the two.", "The transition across r²SCAN+U's least direct gap is weak: its Kane energy 2|p|²/m is 0.24 eV, as a mean over polarisations. The first transition at that point whose mean Kane energy is 1 eV or more lies 2.37 eV higher.", "Some polarisation reaches 1 per μm at 2.85 eV, and at 3.24 eV all of them do, a spread of 0.39 eV. The first polarisation lies along b and the last at 42° from c, 90° apart.", "Up to 10 eV, the mean ε₂, smoothed, has peaks of 1.9 at 4.0 eV and 3.7 at 6.3 eV.", "Sunlight (AM1.5G) offers 4.4 mA/cm² above the band gap of 2.66 eV, of which a film 500 nm thick on a mirror, with no reflection at its front, absorbs 2.0 by direct transitions. With only the radiative loss of a perfect absorber with that gap, a film's efficiency would be 4.3%."]}, "run_times": {"this_property": ["HSE06 single point with band energies (26 atoms, 18 k-points, bands at 6 k-points, spin-polarised): 51 s on 32 vCPUs (AMD EPYC).", "PBEsol+U single point, 2 runs (26 atoms, 6 k-points, spin-polarised): 11 to 14 s each on 4 vCPUs (AMD EPYC).", "PBEsol+U search for the lowest filling of the orbitals (26 atoms, 6 k-points, spin-polarised, light settings): 11 s on 4 vCPUs (AMD EPYC).", "HSE06 single point with band energies (26 atoms, 18 k-points, bands at 6 k-points, spin-polarised): 6.3 min on 32 vCPUs (AMD EPYC).", "r²SCAN+U single point with independent-particle optics, 2 runs (26 atoms, 64 k-points, spin-polarised): 51 s (1 k-point for the optics, 63 empty bands) and 37 min (125 empty bands) on 16 vCPUs (AMD EPYC).", "Together these used 14 vCPU-hours."]}}